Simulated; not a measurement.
{"title": "Infrared bands before and after a step. Co-reactant's ligand exchange, on α-cristobalite SiO₂(101) with 4.9 single silanols per nm²: first HfCl₄ binds at O–H and loses Cl as HCl; and in this step H₂O₂ replaces the grafted group's Cl with OOH, releasing HCl", "sort": "co-reactant's ligand exchange", "process": "Steps of this sort occur in a co-reactant's half-cycle of atomic layer deposition. These molecules and this surface are one of many combinations that were calculated for comparison, and need not be a working process.", "equation": "O–HfCl₃* + H₂O₂ → O–HfCl₂(OOH)* + HCl", "notation": "A star marks what is bound to the surface. The atoms before a grafted atom count the surface's hydrogens that its ligands have taken, and it may be bonded to more.", "surface": "α-cristobalite SiO₂(101) with 4.9 single silanols per nm², carrying the product of O–H* + HfCl₄ → O–HfCl₃* + HCl. Its Hf atom is bonded to one O and one OH of the face's own", "molecules": ["HfCl₄, hafnium tetrachloride", "H₂O₂, hydrogen peroxide", "HCl, hydrogen chloride"], "series": [{"series": "on α-cristobalite SiO₂(101) with 4.9 single silanols per nm²: first MCl₄ binds at O–H and loses Cl as HCl; and in this step H₂O₂ replaces the grafted group's Cl with OOH, releasing HCl", "what_changes": "the central atom M", "here": "Hf"}, {"series": "on α-cristobalite SiO₂(101) with 4.9 single silanols per nm²: first HfL₄ binds at O–H and loses L as HL; and in this step H₂O₂ replaces the grafted group's L with OOH, releasing HL", "what_changes": "the ligand L", "here": "Cl"}, {"series": "on α-cristobalite SiO₂(101) with 4.9 single silanols per nm²: first HfCl₄ binds at O–H and loses Cl as HCl; and in this step HY replaces the grafted group's Cl with Y, releasing HCl", "what_changes": "the molecule HY", "here": "H₂O₂"}], "method": {"structures": "The slab was cut from the bulk crystal, with two sheets of tetrahedra. Its lowest layers are held at the bulk's places, and their cut bonds are capped with H. Its top was annealed with the learned potential PET-MAD-S 1.6, and r²SCAN+rVV10 then chose among several forms. The cell has r²SCAN+rVV10's own lattice constants. A learned potential (or in a few steps a rule) proposed the step's product, and r²SCAN+rVV10 in our DFT code relaxed it and the surface before the step. Lower forms may exist. The periodic cell is 12.86 by 12.86 Å at 99°, with about 10 Å of vacuum along z. For this record each method relaxed all but the 40 held atoms again, in that same cell, by our quasi-Newton optimiser on VASP's forces, to 0.015 eV/Å unless a doubt says otherwise.", "dft": "Plane-wave PAW DFT in VASP 6.6.1, with a cutoff of 520 eV, the Γ point alone, Gaussian smearing of 0.01 eV, a dipole correction, and no spin unless a note says so. A value is r²SCAN+rVV10's unless it names another method.", "vibrations": "Each method's force constants are from central differences of its forces, at ±0.03 Å, or ±0.015 Å for an H on C, N, O, F or another H. Only the atoms whose positions are listed move: the added and the reacting groups, some other groups whose bond to H the step stretches, shortens or turns, and some of the atoms that hold them. The others are held in place, and atoms that a translation of the slab relates share their constants.", "bands": "A band gathers nearby modes with one assignment, and gives their summed intensity and their mean wavenumber, weighted by the intensities of r²SCAN+rVV10's modes. Another method's modes, and those with every moving H replaced by D, are matched by overlap, and left out where that is poor. Modes under 300 cm⁻¹ aren't given, nor the slab's own, nor most that are dark because like groups move out of phase. A band's coupling is the kinetic energy that the held neighbours would have as free masses, as a share of its own. It's stated from 4%, where the band is less sure, and the band is left out from 8%, or from 30% for a ligand's own motion. Some that are given still lie among the slab's own phonons, and would mix with them.", "assignments": "Our code makes the assignments, by each bond's share of the potential energy and the bends' kinetic energies. Shares are rough for bends, and for bonds in a ring or a bridge, so a name with a share under half is unsure too. “On” lists a group's bonded neighbours, and a dash says nothing of a bond's order. Symmetric and antisymmetric compare a bridge's bonds to like atoms, and otherwise the like bonds of the atom that is named first. A skeletal bend changes the directions of the named atom's bonds to heavy atoms. Its share is scaled down above 1100 cm⁻¹, where such motion is mostly recoil. A group is called hydrogen-bonded if its H points towards a C, N, O or F within 2.2 Å, and weakly so within 2.6 Å. Those limits are 2.3 and 2.9 Å for a heavier chalcogen or halogen, and 1.8 and 2.05 Å for a hydride. A force constant is the Cartesian one between the bond's two atoms, along the bond, and not a valence one.", "intensities": "An intensity is the usual double-harmonic one, per mole of cells, for only the named directions of the field. The normal one is from the slope of the whole cell's dipole, so it includes the slab's screening, and is that for a field in the vacuum. That slope is found from the forces in fields of ±0.1 V/Å in PBEsol, and otherwise from the displacements. The in-plane one sums both directions, from PBEsol's Born charges by perturbation theory, with no dipole correction. These are rough on so few k-points, and what their sum misses zero by is taken off the slab's own heavy atoms. ", "anharmonicity": "“With anharmonicity” is an estimate for stretches of H, which takes each bond as a Morse oscillator whose exponent is from DFT's forces at ±0.06 Å, with one exponent for all of a carbon's H. It's rough for hydrogen-bonded groups."}, "known_errors": ["Against 27 measured bands of groups on oxides and nitrides, mostly as powders or films, r²SCAN+rVV10's wavenumbers (with anharmonicity for stretches of H, and otherwise harmonic) are a median 1.5% off, or 27 cm⁻¹, with 11 too high. 25 are within 6%, and the worst is 9% off. Of 24 differences of 20 cm⁻¹ or more between like bands, 19 have the right sign, and their median error is 60%. 2 more measured bands couldn't be matched with a calculated one. 1 hadn't finished, and couldn't turn the verdict. That missed our marks, which were a median of 2.5%, nine in ten within 6%, four signs in five, and differences to 50%.", "Intensities weren't checked on surfaces. In 21 measured bands of 8 small gases, r²SCAN+rVV10's are a median 18% off, and lie between 0.7 and 1.6 times the measured ones, which are themselves unsure by 10 to 20%.", "On 10 structures, letting one more shell of atoms move moved the bands above 1200 cm⁻¹ by a median of under 0.1% (at most 0.9%), and moved or split the lower ones by a median 0.7% (at most 7.4%). The former's intensities of over 10 km/mol changed by a median of under 1% (at most 87%).", "On 10 structures, a cutoff of 800 eV with finer grids (or on a metal a finer k-mesh and semicore shells) moved the bands above 1200 cm⁻¹ by a median 0.4% (at most 0.9%), and moved or split the lower ones by a median 0.2% (at most 2.1%). The former's intensities of over 10 km/mol changed by a median 3% (at most 25%).", "Wavenumbers are unscaled, and are for this one structure at rest, with its periodic images moving in phase. Overtones, Fermi resonances, line widths, temperature, other conformers and sites, and coupling to groups that are held are all left out."], "before_the_step": {"moving_atoms": "HfSi₄H₃O₄Cl₃", "modes_given": "10 of 45", "bands": [{"assignment": "O–H stretch of weakly hydrogen-bonded OH on Si", "at": "O97 O106", "modes": 2, "harmonic_per_cm": {"r²SCAN+rVV10": 3780, "rev-vdW-DF2": 3644, "PBEsol": 3598, "HSE06-D3(BJ)": 3855}, "range_per_cm": [3776, 3783], "with_anharmonicity_per_cm": 3589, "harmonic_with_D_per_cm": 2754, "bond_Å": {"r²SCAN+rVV10": 0.963, "rev-vdW-DF2": 0.974, "PBEsol": 0.978, "HSE06-D3(BJ)": 0.959}, "force_constant_eV_per_Å2": 49.1, "hydrogen_bond": "2.54 Å from H to Cl or O"}, {"assignment": "O–H stretch of hydrogen-bonded OH on Hf and Si", "at": "O104", "modes": 1, "harmonic_per_cm": {"r²SCAN+rVV10": 3537, "rev-vdW-DF2": 3392, "PBEsol": 3267, "HSE06-D3(BJ)": 3656}, "with_anharmonicity_per_cm": 3326, "harmonic_with_D_per_cm": 2576, "normal_intensity_km_per_mol": {"r²SCAN+rVV10": 0.2, "rev-vdW-DF2": 0.7, "PBEsol": 2.2, "HSE06-D3(BJ)": 0.2}, "bond_Å": {"r²SCAN+rVV10": 0.978, "rev-vdW-DF2": 0.99, "PBEsol": 0.998, "HSE06-D3(BJ)": 0.971}, "force_constant_eV_per_Å2": 42.9, "hydrogen_bond": "2.15 Å from H to O"}, {"assignment": "bend of OH on Hf and Si", "at": "O104", "modes": 1, "harmonic_per_cm": {"r²SCAN+rVV10": 1136, "rev-vdW-DF2": 1124, "PBEsol": 1152, "HSE06-D3(BJ)": 1129}, "harmonic_with_D_per_cm": 870}, {"assignment": "Si–O stretch of O on Hf and Si", "at": "O98", "share_percent": 54, "mixed_with": "Hf–O stretch of O on Hf and Si (27%)", "modes": 1, "harmonic_per_cm": {"r²SCAN+rVV10": 1029, "rev-vdW-DF2": 997, "PBEsol": 1009, "HSE06-D3(BJ)": 1039}, "harmonic_with_D_per_cm": 1032, "normal_intensity_km_per_mol": {"r²SCAN+rVV10": 340, "rev-vdW-DF2": 340, "PBEsol": 340, "HSE06-D3(BJ)": 350}, "in_plane_intensity_km_per_mol": {"PBEsol": 270}, "bond_Å": {"r²SCAN+rVV10": 1.62, "rev-vdW-DF2": 1.631, "PBEsol": 1.629, "HSE06-D3(BJ)": 1.617}, "force_constant_eV_per_Å2": 23.5}, {"assignment": "Si–O stretch of OH on Si", "at": "O106", "share_percent": 76, "mixed_with": "motion of the slab's own bonds (18%)", "modes": 1, "harmonic_per_cm": {"r²SCAN+rVV10": 988, "rev-vdW-DF2": 961, "PBEsol": 975, "HSE06-D3(BJ)": 992}, "harmonic_with_D_per_cm": 963, "normal_intensity_km_per_mol": {"r²SCAN+rVV10": 5.1, "rev-vdW-DF2": 1.5, "PBEsol": 1.5, "HSE06-D3(BJ)": 8.7}, "in_plane_intensity_km_per_mol": {"PBEsol": 140}, "bond_Å": {"r²SCAN+rVV10": 1.612, "rev-vdW-DF2": 1.625, "PBEsol": 1.619, "HSE06-D3(BJ)": 1.61}, "force_constant_eV_per_Å2": 29.6}, {"assignment": "Si–O stretch of OH on Si", "at": "O97", "share_percent": 73, "mixed_with": "motion of the slab's own bonds (20%)", "modes": 1, "harmonic_per_cm": {"r²SCAN+rVV10": 929, "rev-vdW-DF2": 903, "PBEsol": 909, "HSE06-D3(BJ)": 944}, "harmonic_with_D_per_cm": 908, "normal_intensity_km_per_mol": {"r²SCAN+rVV10": 30, "rev-vdW-DF2": 21, "PBEsol": 27, "HSE06-D3(BJ)": 29}, "in_plane_intensity_km_per_mol": {"PBEsol": 31}, "bond_Å": {"r²SCAN+rVV10": 1.634, "rev-vdW-DF2": 1.647, "PBEsol": 1.643, "HSE06-D3(BJ)": 1.627}, "force_constant_eV_per_Å2": 25.3}, {"assignment": "bend of OH on Si", "at": "O97 O106", "share_percent": 65, "mixed_with": "motion of the slab's own bonds (17%); Si–O stretch of OH on Si (15%)", "coupling_percent": 5, "modes": 2, "harmonic_per_cm": {"r²SCAN+rVV10": 864, "rev-vdW-DF2": 848, "PBEsol": 848, "HSE06-D3(BJ)": 866}, "range_per_cm": [858, 875], "by_field_per_cm": {"normal": 874, "in_plane": 861}, "normal_intensity_km_per_mol": {"r²SCAN+rVV10": 140, "rev-vdW-DF2": 130, "PBEsol": 120, "HSE06-D3(BJ)": 150}}, {"assignment": "Si–O stretch of OH on Hf and Si", "at": "O104", "coupling_percent": 4, "modes": 1, "harmonic_per_cm": {"r²SCAN+rVV10": 829, "rev-vdW-DF2": 799, "PBEsol": 807, "HSE06-D3(BJ)": 838}, "harmonic_with_D_per_cm": 809, "normal_intensity_km_per_mol": {"r²SCAN+rVV10": 32, "rev-vdW-DF2": 33, "PBEsol": 28, "HSE06-D3(BJ)": 30}, "bond_Å": {"r²SCAN+rVV10": 1.675, "rev-vdW-DF2": 1.688, "PBEsol": 1.685, "HSE06-D3(BJ)": 1.672}, "force_constant_eV_per_Å2": 18.7}], "strongest_left_out_for_their_coupling": ["skeletal bend at Hf on three Cl and two O", "torsion of OH on Si", "antisymmetric Hf–Cl stretch of Cl on Hf", "Hf–Cl stretch of Cl on Hf", "bend of OH on Hf and Si"], "agreement": "rev-vdW-DF2's wavenumbers lie a mean 2.9% below r²SCAN+rVV10's, and it agrees on the order of 12 of 12 pairs of bands 20 to 200 cm⁻¹ apart. PBEsol's wavenumbers lie a mean 2.6% below r²SCAN+rVV10's, and it agrees on the order of 12 of 12 pairs of bands 20 to 200 cm⁻¹ apart. HSE06-D3(BJ)'s wavenumbers lie a mean 1.1% above r²SCAN+rVV10's, and it agrees on the order of 12 of 12 pairs of bands 20 to 200 cm⁻¹ apart."}, "after_the_step": {"moving_atoms": "HfSi₄H₄O₆Cl₂", "modes_given": "20 of 51", "bands": [{"assignment": "O–H stretch of OH on Si", "at": "O106", "modes": 1, "harmonic_per_cm": {"r²SCAN+rVV10": 3804, "rev-vdW-DF2": 3658, "PBEsol": 3621, "HSE06-D3(BJ)": 3866}, "with_anharmonicity_per_cm": 3615, "harmonic_with_D_per_cm": 2771, "bond_Å": {"r²SCAN+rVV10": 0.962, "rev-vdW-DF2": 0.974, "PBEsol": 0.977, "HSE06-D3(BJ)": 0.959}, "force_constant_eV_per_Å2": 49.8}, {"assignment": "O–H stretch of OH on Hf and O", "at": "O117", "modes": 1, "harmonic_per_cm": {"r²SCAN+rVV10": 3651, "rev-vdW-DF2": 3516, "PBEsol": 3495, "HSE06-D3(BJ)": 3720}, "with_anharmonicity_per_cm": 3459, "harmonic_with_D_per_cm": 2660, "bond_Å": {"r²SCAN+rVV10": 0.973, "rev-vdW-DF2": 0.984, "PBEsol": 0.987, "HSE06-D3(BJ)": 0.969}, "force_constant_eV_per_Å2": 46.4}, {"assignment": "O–H stretch of hydrogen-bonded OH on Si", "at": "O97", "modes": 1, "harmonic_per_cm": {"r²SCAN+rVV10": 3552, "rev-vdW-DF2": 3400, "PBEsol": 3228, "HSE06-D3(BJ)": 3649}, "with_anharmonicity_per_cm": 3328, "harmonic_with_D_per_cm": 2588, "bond_Å": {"r²SCAN+rVV10": 0.974, "rev-vdW-DF2": 0.987, "PBEsol": 0.998, "HSE06-D3(BJ)": 0.969}, "force_constant_eV_per_Å2": 43.4, "hydrogen_bond": "1.85 Å from H to O"}, {"assignment": "O–H stretch of hydrogen-bonded OH on Hf and Si", "at": "O104", "modes": 1, "harmonic_per_cm": {"r²SCAN+rVV10": 3496, "rev-vdW-DF2": 3316, "PBEsol": 3114, "HSE06-D3(BJ)": 3622}, "with_anharmonicity_per_cm": 3280, "harmonic_with_D_per_cm": 2548, "bond_Å": {"r²SCAN+rVV10": 0.98, "rev-vdW-DF2": 0.994, "PBEsol": 1.006, "HSE06-D3(BJ)": 0.972}, "force_constant_eV_per_Å2": 42.0, "hydrogen_bond": "2.10 Å from H to O"}, {"assignment": "bend of OH on Hf and O", "at": "O117", "modes": 1, "harmonic_per_cm": {"r²SCAN+rVV10": 1276, "rev-vdW-DF2": 1232, "PBEsol": 1259, "HSE06-D3(BJ)": 1302}, "harmonic_with_D_per_cm": 943}, {"assignment": "bend of OH on Hf and Si", "at": "O104", "modes": 1, "harmonic_per_cm": {"r²SCAN+rVV10": 1185, "rev-vdW-DF2": 1184, "PBEsol": 1234, "HSE06-D3(BJ)": 1172}, "harmonic_with_D_per_cm": 893}, {"assignment": "Si–O stretch of O on Hf and Si", "at": "O98", "share_percent": 55, "mixed_with": "Hf–O stretch of O on Hf and Si (23%)", "modes": 1, "harmonic_per_cm": {"r²SCAN+rVV10": 1021, "rev-vdW-DF2": 987, "PBEsol": 1002, "HSE06-D3(BJ)": 1031}, "harmonic_with_D_per_cm": 1022, "bond_Å": {"r²SCAN+rVV10": 1.62, "rev-vdW-DF2": 1.632, "PBEsol": 1.629, "HSE06-D3(BJ)": 1.616}, "force_constant_eV_per_Å2": 24.0}, {"assignment": "Si–O stretch of OH on Si", "at": "O106", "share_percent": 74, "mixed_with": "motion of the slab's own bonds (19%)", "modes": 1, "harmonic_per_cm": {"r²SCAN+rVV10": 987, "rev-vdW-DF2": 960, "PBEsol": 973, "HSE06-D3(BJ)": 993}, "harmonic_with_D_per_cm": 962, "bond_Å": {"r²SCAN+rVV10": 1.613, "rev-vdW-DF2": 1.625, "PBEsol": 1.62, "HSE06-D3(BJ)": 1.611}, "force_constant_eV_per_Å2": 29.4}, {"assignment": "bend of OH on Si", "at": "O97", "share_percent": 41, "mixed_with": "Si–O stretch of OH on Si (36%); motion of the slab's own bonds (19%)", "modes": 1, "harmonic_per_cm": {"r²SCAN+rVV10": 975, "rev-vdW-DF2": 951, "PBEsol": 982, "HSE06-D3(BJ)": 982}}, {"assignment": "Si–O stretch of OH on Si", "at": "O97", "share_percent": 50, "mixed_with": "bend of OH on Si (20%); motion of the slab's own bonds (16%)", "modes": 1, "harmonic_per_cm": {"r²SCAN+rVV10": 907, "rev-vdW-DF2": 879, "PBEsol": 904, "HSE06-D3(BJ)": 908}, "bond_Å": {"r²SCAN+rVV10": 1.628, "rev-vdW-DF2": 1.642, "PBEsol": 1.638, "HSE06-D3(BJ)": 1.622}, "force_constant_eV_per_Å2": 25.6}, {"assignment": "O–O stretch of OH on Hf and O", "at": "O117", "modes": 1, "harmonic_per_cm": {"r²SCAN+rVV10": 886, "rev-vdW-DF2": 851, "PBEsol": 891, "HSE06-D3(BJ)": 951}, "harmonic_with_D_per_cm": 885, "bond_Å": {"r²SCAN+rVV10": 1.483, "rev-vdW-DF2": 1.494, "PBEsol": 1.471, "HSE06-D3(BJ)": 1.453}, "force_constant_eV_per_Å2": 21.4}, {"assignment": "bend of OH on Si", "at": "O106", "share_percent": 68, "mixed_with": "Si–O stretch of OH on Si (16%)", "modes": 1, "harmonic_per_cm": {"r²SCAN+rVV10": 871, "rev-vdW-DF2": 856, "PBEsol": 869, "HSE06-D3(BJ)": 880}}, {"assignment": "Si–O stretch of OH on Hf and Si", "at": "O104", "coupling_percent": 4, "modes": 1, "harmonic_per_cm": {"r²SCAN+rVV10": 828, "rev-vdW-DF2": 798, "PBEsol": 809, "HSE06-D3(BJ)": 835}, "harmonic_with_D_per_cm": 812, "bond_Å": {"r²SCAN+rVV10": 1.679, "rev-vdW-DF2": 1.692, "PBEsol": 1.688, "HSE06-D3(BJ)": 1.676}, "force_constant_eV_per_Å2": 18.4}, {"assignment": "bend of OH on Hf and O", "at": "O117", "share_percent": 46, "mixed_with": "torsion of OH on Si (20%); bend of OH on Hf and Si (18%)", "coupling_percent": 11, "modes": 2, "harmonic_per_cm": {"r²SCAN+rVV10": 630, "rev-vdW-DF2": 616, "HSE06-D3(BJ)": 621}, "range_per_cm": [617, 631], "harmonic_with_D_per_cm": 472}, {"assignment": "Hf–O stretch of O on Hf and O", "at": "O116", "share_percent": 43, "mixed_with": "bend of OH on Hf and Si (20%)", "coupling_percent": 13, "modes": 2, "harmonic_per_cm": {"r²SCAN+rVV10": 514, "rev-vdW-DF2": 513, "HSE06-D3(BJ)": 502}, "range_per_cm": [513, 531], "bond_Å": {"r²SCAN+rVV10": 2.045, "rev-vdW-DF2": 2.058, "PBEsol": 2.054, "HSE06-D3(BJ)": 2.036}, "force_constant_eV_per_Å2": 14.2}, {"assignment": "Hf–Cl stretch of Cl on Hf", "at": "Cl113 Cl115", "share_percent": 62, "coupling_percent": 26, "modes": 2, "harmonic_per_cm": {"r²SCAN+rVV10": 355, "rev-vdW-DF2": 347, "PBEsol": 352, "HSE06-D3(BJ)": 356}, "range_per_cm": [332, 363], "by_field_per_cm": {"normal": 363, "in_plane": 350}, "harmonic_with_D_per_cm": 345, "bond_Å": {"r²SCAN+rVV10": 2.369, "rev-vdW-DF2": 2.375, "PBEsol": 2.366, "HSE06-D3(BJ)": 2.363}, "force_constant_eV_per_Å2": 11.7}, {"assignment": "Hf–O stretch of OH on Hf and O", "at": "O117", "share_percent": 47, "mixed_with": "skeletal bend at O on Hf and O (18%)", "coupling_percent": 25, "modes": 1, "harmonic_per_cm": {"r²SCAN+rVV10": 312, "rev-vdW-DF2": 301, "PBEsol": 315, "HSE06-D3(BJ)": 312}, "harmonic_with_D_per_cm": 304, "normal_intensity_km_per_mol": {"r²SCAN+rVV10": 0.9, "rev-vdW-DF2": 1.7, "PBEsol": 3.2, "HSE06-D3(BJ)": 0.8}, "bond_Å": {"r²SCAN+rVV10": 2.252, "rev-vdW-DF2": 2.273, "PBEsol": 2.26, "HSE06-D3(BJ)": 2.247}, "force_constant_eV_per_Å2": 4.6}], "strongest_left_out_for_their_coupling": ["Hf–O stretch of OH on Hf and Si", "skeletal bend at Hf on two Cl and four O", "Hf–O stretch of O on Hf and Si"], "agreement": "rev-vdW-DF2's wavenumbers lie a mean 2.9% below r²SCAN+rVV10's, and it agrees on the order of 30 of 30 pairs of bands 20 to 200 cm⁻¹ apart. PBEsol's wavenumbers lie a mean 2.1% below r²SCAN+rVV10's, and it agrees on the order of 27 of 27 pairs of bands 20 to 200 cm⁻¹ apart. HSE06-D3(BJ)'s wavenumbers lie a mean 1.1% above r²SCAN+rVV10's, and it agrees on the order of 29 of 30 pairs of bands 20 to 200 cm⁻¹ apart."}, "difference_spectrum": {"about": "r²SCAN+rVV10's harmonic spectrum of the moving groups alone, after the step less before, for a field along the normal, with Gaussian lines 20 cm⁻¹ wide at half height. These are its largest peaks above 1080 cm⁻¹ that come from the bands given, each as the km/mol of one line of the same height. A band that only shifts makes a loss beside a gain, though one of the two can be too low or too weak to be listed. Gases aren't included. Nor are any groups that were held, whose intensities can change by as much or more, as an adsorbate screens or turns them.", "peaks": [{"per_cm": 3806, "mostly": "O–H stretch of OH on Si"}, {"per_cm": 3777, "mostly": "O–H stretch of weakly hydrogen-bonded OH on Si"}, {"per_cm": 3651, "mostly": "O–H stretch of OH on Hf and O"}, {"per_cm": 3552, "mostly": "O–H stretch of hydrogen-bonded OH on Si"}, {"per_cm": 3496, "mostly": "O–H stretch of hydrogen-bonded OH on Hf and Si"}, {"per_cm": 1276, "mostly": "bend of OH on Hf and O"}, {"per_cm": 1185, "mostly": "bend of OH on Hf and Si"}, {"per_cm": 1136, "mostly": "bend of OH on Hf and Si"}], "held_groups": "By PBEsol's forces in fields of ±0.1 V/Å, and with each bond as a local mode, the held bonds' stretches' summed normal intensity goes from 161 to 164 km/mol for 4 O–H."}, "run_times": ["r²SCAN+rVV10 relaxation in VASP, after a rough warm-up in PBEsol, 2 runs (115 to 117 atoms): 842 to 1,047 s each on 32 vCPUs (AMD EPYC, Intel Xeon).", "r²SCAN+rVV10 force constants and dipole derivatives by finite differences in VASP, after a rough warm-up in PBEsol, 15 runs (115 to 117 atoms): 1,103 to 10,712 s each on 32 vCPUs (AMD EPYC, Intel Xeon).", "rev-vdW-DF2 relaxation in VASP, after a rough warm-up in PBEsol, 2 runs (115 to 117 atoms): 2,046 to 2,144 s each on 16 vCPUs (AMD EPYC, Intel Xeon).", "rev-vdW-DF2 force constants and dipole derivatives by finite differences in VASP, after a rough warm-up in PBEsol, 13 runs (115 to 117 atoms): 1,202 to 7,874 s each on 16 vCPUs (AMD EPYC).", "PBEsol relaxation in VASP, after a rough warm-up in PBEsol, 2 runs (115 to 117 atoms): 1,252 to 1,551 s each on 16 vCPUs (AMD EPYC).", "PBEsol force constants and dipole derivatives by finite differences in VASP, after a rough warm-up in PBEsol, 13 runs (115 to 117 atoms): 564 to 3,887 s each on 16 vCPUs (AMD EPYC, Intel Xeon).", "PBEsol Born charges by perturbation theory in VASP, after a rough warm-up in PBEsol, 2 runs (115 to 117 atoms): 10,358 to 13,859 s each on 16 vCPUs (AMD EPYC).", "PBEsol forces in two fields along the normal in VASP, after a rough warm-up in PBEsol, 2 runs (115 to 117 atoms): 289 to 295 s each on 16 vCPUs (AMD EPYC).", "HSE06-D3(BJ) relaxation in VASP, after a rough warm-up in PBEsol, 2 runs (115 to 117 atoms): 8,235 to 13,321 s each on 32 vCPUs (AMD EPYC, Intel Xeon).", "HSE06-D3(BJ) force constants and dipole derivatives by finite differences in VASP, after a rough warm-up in PBEsol, 19 runs (115 to 117 atoms): 4,997 to 16,785 s each on 32 vCPUs (AMD EPYC, Intel Xeon)."]}